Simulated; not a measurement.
{"formula": "LiZnSb", "space_group": "F-43m", "property": "Seebeck coefficient against doping and temperature", "of": {"carriers": "electrons"}, "method": {"name": "Boltzmann equation at a constant relaxation time, on r²SCAN's bands with spin–orbit coupling", "program": "The DFT code and BoltzTraP2 26.3.1", "known_error": "In our only tests with gaps over 1 eV in r²SCAN, on three oxides and TiCoSb, whose gaps reach 2.2 eV, it fell short of all 14 measured coefficients, typically by a third."}, "notes": ["BoltzTraP2 interpolated the bands from 292 k-points that symmetry leaves distinct, and misses further points near the edges by about 1 meV.", "Each mass is that of one parabolic band with as many electrons and the same conductivity or Seebeck coefficient. Those are of the electrons alone, and count the undoped crystal's own among them.", "While one sign of carrier conducts, the coefficient depends on how the relaxation time changes with energy, and not on its length. The second set of values has scattering in proportion to the density of states, which in doped crystals missed measurements by more, nearly always falling short, and sometimes had the wrong sign.", "Doping only moves the Fermi level in the static crystal's bands, which is crude at 10²¹ per cm³. Phonon drag and polarons are left out, and whether the crystal can be so doped or so heated isn't calculated.", "The remaining notes are on the crystal's structure and ground state.", "The gap in r²SCAN is typically 20 to 30% too narrow, by our tests.", "With spin–orbit coupling a gap in r²SCAN is usually too narrow, so it needn't be nearer the real one than the gap without."], "caution": "Some of these results are doubtful; see the notes after them.", "values": {"net_doping_per_cm3": [1e+18, 1e+19, 1e+20, 1e+21], "seebeck_coefficient_microvolt_per_K": {"300 K": [-552, -356, -174, -66], "600 K": [-664, -466, -275, -124], "900 K": [-686, -536, -341, -170]}, "seebeck_coefficient_with_scattering_by_density_of_states_microvolt_per_K": {"300 K": [-476, -283, -115, -27], "600 K": [-582, -385, -197, -62], "900 K": [-377, -446, -256, -97]}, "conductivity_over_relaxation_time_1e18_per_ohm_m_s": {"300 K": [0.094, 0.93, 9.2, 79], "600 K": [0.086, 0.86, 8.5, 77], "900 K": [0.085, 0.8, 7.9, 74]}, "undoped_seebeck_coefficient_microvolt_per_K": {"600 K": -14, "900 K": -47}, "undoped_seebeck_coefficient_with_scattering_by_density_of_states_microvolt_per_K": {"600 K": 704, "900 K": 480}, "undoped_conductivity_over_relaxation_time_1e18_per_ohm_m_s": {"600 K": 0.00053, "900 K": 0.028}, "undoped_carriers_of_each_sign_per_cm3": {"600 K": 2900000000000000.0, "900 K": 1.7e+17}, "fermi_level_above_the_conduction_band_bottom_eV": {"300 K": [-0.09, -0.03, 0.04, 0.2], "600 K": [-0.25, -0.13, -0.01, 0.18], "900 K": [-0.44, -0.26, -0.08, 0.15]}, "conductivity_mass_in_electron_masses": {"300 K": [0.3, 0.3, 0.31, 0.36], "600 K": [0.33, 0.33, 0.33, 0.37], "900 K": [0.35, 0.35, 0.36, 0.38]}, "seebeck_mass_in_electron_masses": {"300 K": [1.6, 1.6, 1.6, 2.3], "600 K": [1.9, 1.9, 1.9, 2.4], "900 K": [2.2, 2.2, 2.2, 2.4]}, "highest_power_factor_over_relaxation_time_1e10_W_per_m_K2_s": {"300 K": 35, "600 K": 120, "900 K": 210}, "doping_at_that_power_factor_per_cm3": {"300 K": 1e+21, "600 K": 1e+21, "900 K": 1e+21}, "seebeck_coefficient_at_that_power_factor_microvolt_per_K": {"300 K": -66, "600 K": -124, "900 K": -170}, "with_a_coefficient_of_at_least_100_microvolt_per_K": {"highest_power_factor_over_relaxation_time_1e10_W_per_m_K2_s": {"300 K": 32}, "doping_at_that_power_factor_per_cm3": {"300 K": 4e+20}, "seebeck_coefficient_at_that_power_factor_microvolt_per_K": {"300 K": -102}}, "gap_of_these_bands_eV": 1.02}, "structure": {"cell": {"a": 6.344}, "sites": [["Li", "4a", 0, 0, 0], ["Zn", "4b", 0.5, 0.5, 0.5], ["Sb", "4c", 0.25, 0.25, 0.25]], "relaxed_in": "r²SCAN", "starting_structure": "a calculated one from the Materials Cloud three-dimensional crystals database, as copied in the data set Massive Atomic Diversity"}, "ground_state": {"method": "r²SCAN", "program": "dft", "energy_above_hull_meV_per_atom": 10, "magnetic_order": "none"}, "notes_on_the_results": {"notes": ["The undoped crystal's own electrons and holes change the coefficient by 10 μV/K or more up to 10¹⁸ per cm³ at 900 K, and the second set's often at heavier doping and lower temperature too. Those values hang on the gap, and on giving electrons and holes the same relaxation time. r²SCAN usually makes a gap too narrow. HSE06 gives these bands a gap of 1.17 eV.", "The bands have a gap of 1.02 eV, against a gap of 1.23 eV without spin–orbit coupling.", "Within 0.3 eV of their bottom, the conduction bands have minima at X (3 valleys), at Γ (one valley, 0.01 eV higher), at L (4 valleys, 0.02 eV higher) and at X (3 valleys, 0.20 eV higher). Valleys with a barrier of under 15 meV between them count as one.", "The undoped values hang on the gap, and the coefficient above all on the assumption that electrons and holes have the same relaxation time. At 600 and 900 K the two sets disagree even in its sign, so the bands alone don't settle it. At 600 K they hold only for a perfect crystal, since a real one's defects can outnumber so few carriers. At 600 K the coefficient can be tens of μV/K off, since the sums count no state over 18 kT from the Fermi level. At 300 K the gap is too wide for the sums to give them.", "The highest power factor is sought among the dopings of 10¹⁷ to 10²¹ per cm³ that give the coefficient the carriers' own sign, and leave the Fermi level within 0.5 eV of the gap. At 300, 600 and 900 K it is still rising at one of those limits. At 300 K its coefficient is under 100 μV/K in size, so the carriers' own conduction of heat would leave a poor thermoelectric.", "The remaining notes are on the crystal's structure and ground state.", "The crystal lies 10 meV per atom above another structure of this formula, one from Alexandria in space group F-43m too but with its atoms arranged differently.", "Another structure of this formula, one from the Materials Project in space group P6_3mc, lies 6 meV per atom below the crystal."]}, "run_times": {"this_property": ["r²SCAN+SOC single point with band energies, 4 runs (3 atoms, 5×5×5 k-mesh): from 9 s (bands at 33 k-points) to 24 s (bands at 140 k-points) on 4 vCPUs (Intel Xeon), summing to 65 s.", "BoltzTraP2, band interpolation and Boltzmann transport (3 atoms, 10 bands, 292 irreducible k-points): 30 s on 4 vCPUs (AMD EPYC).", "BoltzTraP2, band interpolation and search for valleys (3 atoms, 10 bands, 292 irreducible k-points): 34 s on 4 vCPUs (AMD EPYC).", "Together these used 8.6 vCPU-minutes."]}}